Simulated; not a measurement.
{"material": "amorphous Si₃₃Al₂₈Mg₂₃B₁₆ oxynitride with 47% N", "nominal_atomic_percent": {"Al": 12.42, "B": 7.1, "Mg": 10.2, "N": 26.16, "O": 29.5, "Si": 14.63}, "how_its_cells_were_made": "The learned potential PET-MAD-S 1.6 cooled 6 melts of about 99 atoms (starting temperature 3700 to 4200 K) at 100 to 110 K/ps, with its pressure corrected to DFT's, to 45% of their starting temperature, and then to 300 K in a few ps. VASP, in r²SCAN+rVV10 without spin, then relaxed each glass's atoms and volume at 0 K. Springs kept the hot anions from pairing. So fast a quench leaves more disorder than a real glass has, and the composition may really crystallise or unmix.", "caution": "Some of these results are doubtful; see the notes after them.", "cell": "Number 6 of 6. One cell's values scatter about the glass's.", "atoms_in_the_cell": {"Al": 12, "B": 7, "Mg": 11, "N": 27, "O": 29, "Si": 15}, "structure": {"method": "A learned potential's quench, last relaxed in r²SCAN+rVV10 by our DFT code.", "cubic_cell_side_angstrom": 10.426, "positions_angstrom": {"Al": [[8.87, 5.95, 7.19], [2.14, 7.72, 10.29], [0.23, 4.98, 8.86], [5.09, 6.95, 3.9], [2.28, 2.76, 7.97], [4.59, 9.15, 7.17], [10.26, 2.62, 0.06], [8.82, 0.55, 10.05], [4.03, 6.37, 7.83], [7.73, 7.64, 4.78], [8.47, 3.37, 2.36], [1.7, 0.13, 6.54]], "B": [[2.31, 8.61, 8.17], [10.27, 10.04, 4.6], [5.82, 9.95, 9.8], [0.19, 6.83, 0.72], [2.51, 2.55, 5.1], [8.16, 1.17, 7.57], [4.75, 7.51, 1.35]], "Mg": [[0.52, 1.06, 2.2], [9.08, 8.61, 1.73], [7.73, 3.44, 8.41], [9.22, 2.16, 5.06], [0.94, 3.95, 3.15], [8.87, 9.01, 6.9], [10.11, 6.91, 4.17], [5.27, 2.26, 3.64], [4.16, 4.45, 5.77], [3.68, 10.08, 1.35], [4.53, 1.57, 9.93]], "N": [[3.66, 8.05, 0.85], [8.86, 4.97, 9.12], [7.02, 2.34, 1.85], [8.43, 7.31, 3.06], [3.06, 2.98, 3.78], [1.48, 9.12, 9.25], [3.51, 4.95, 9.37], [5.75, 7.09, 2.14], [6.66, 5.98, 4.34], [0.18, 5.23, 7.12], [2.79, 9.21, 6.99], [6.01, 0.38, 3.37], [5.12, 10.35, 8.59], [10.16, 3.04, 1.85], [1.06, 6.04, 10.28], [3.83, 5.65, 3.79], [5.57, 0.26, 0.61], [1.15, 5.61, 4.48], [2.33, 3.55, 6.25], [5.89, 3.43, 9.86], [7.53, 4.93, 1.47], [5.38, 7.62, 7.73], [0.15, 0.75, 0.13], [1.25, 3.5, 9.52], [0.76, 7.84, 1.54], [4.19, 2.44, 8.04], [7.54, 9.34, 5.38]], "O": [[6.84, 1.76, 7.56], [2.3, 1.24, 5.34], [2.81, 0.87, 0.01], [9.22, 6.91, 0.5], [8.16, 10.34, 1.25], [9.92, 0.71, 3.91], [7.73, 4.68, 6.55], [1.53, 1.12, 8.08], [0.09, 9.95, 5.95], [9.07, 7.08, 5.78], [5.11, 4.91, 7.46], [5.11, 8.5, 4.7], [2.02, 10.12, 2.45], [8.44, 0.04, 8.33], [2.46, 7.9, 3.88], [5.17, 0.28, 6.07], [0.13, 8.89, 3.81], [8.13, 3.65, 4.1], [5.75, 3.48, 5.1], [8.64, 2.29, 9.78], [2.45, 4.47, 1.6], [4.97, 3.85, 2.07], [2.76, 7.35, 8.6], [9.03, 1.9, 6.92], [3.28, 6.36, 6.14], [8.17, 7.49, 8.04], [6.72, 6.42, 9.87], [0.2, 3.35, 4.88], [6.72, 8.92, 9.78]], "Si": [[6.08, 9.86, 4.77], [8.12, 5.76, 10.37], [2.21, 4.7, 10.39], [4.74, 3.98, 8.74], [6.72, 0.63, 1.82], [1.49, 8.66, 2.83], [0.9, 4.49, 5.81], [7.06, 4.45, 5.09], [5.3, 1.19, 7.5], [6.69, 7.63, 8.74], [2.58, 6.44, 4.66], [3.58, 4.29, 2.83], [6.27, 3.63, 1.05], [7.18, 6.28, 2.62], [1.49, 0.33, 9.62]]}}, "density": {"method": "The volume that VASP's r²SCAN+rVV10 gave after the learned potential's quench.", "known_error": "It was 4% from the measured density (root mean square) in 45 oxide glasses and dense films.", "g_per_cm3": 2.83}, "thermal_conductivity": {"method": "Calculated by the harmonic theory of Allen and Feldman, in r²SCAN+rVV10 without spin, by our plane-wave PAW DFT code. That relaxed the cell's atoms again at its volume, to 0.003 eV/Å, and found its force constants by perturbation theory, at 500 eV and Γ. They were interpolated to 4×4×4 wavevectors, with the long-ranged forces of the Born charges. A mode's diffusivity sums its couplings to the others by the heat flux, and we gave that sum's delta function a Gaussian's standard deviation of 1.6 meV, which is four spacings of the lower half of the modes. The modes have Bose–Einstein statistics, and the structure is frozen at every temperature. Anharmonicity, the long free paths of sound waves, any electrons' heat and a film's interfaces are left out.", "known_error": "It usually reads low, and it failed its check on films. For about 55 bulk oxide glasses at room temperature, it gave a median 0.8 of the measured value, and 0.65 to 1.1 for eight in ten. About a quarter of those were measured as diffusivities, which we multiplied by our own heat capacities. For 19 oxide and nitride films the median was 0.8 too, but that range was 0.5 to 1.6, and it predicted the changes between one laboratory's films no better than assuming none. In–Zn and In–Ga–Zn oxides read 0.45 to 0.75, and no oxide of Hf or Zr could be checked. Other temperatures are nearly unchecked, and the cold values can be much lower still, as Si₃N₄'s was at 100 K.", "cautions": ["Some of these results are doubtful; see the notes after them."], "at_300_k_w_per_m_k": 1.17, "along_x_y_and_z_at_300_k_w_per_m_k": [1.14, 1.16, 1.22], "by_temperature_w_per_m_k": {"100 K": 0.491, "150 K": 0.75, "200 K": 0.938, "250 K": 1.07, "300 K": 1.17, "400 K": 1.3, "500 K": 1.38, "600 K": 1.42}, "notes_on_the_results": {"cautions": ["In this cell, halving or doubling the Gaussian changes the value at 100 K by 11%."]}}, "dielectric_response": {"method": "Perturbation theory in r²SCAN+rVV10 by our DFT code, on a shifted 2×2×2 mesh, with the ions' part from the harmonic modes at Γ. One soft mode can dominate that part in a cell.", "known_error": "These weren't themselves checked against measurements. In 356 oxide cells both constants were a median 2% above those of a method in VASP, whose static constant erred by about 25% against measured oxides. That one was 1.6 to 1.8 times too high for five of nine films with much La or Zr, and only 0.4 to 0.6 of the four highest measured constants, those of Nb₂O₅, SrTa₂O₆, LaLuO₃ and a bismuth borate.", "electronic_dielectric_constant": 3.29, "static_dielectric_constant": 8.34, "mean_born_charges_e": {"Al": 2.68, "B": 2.08, "Mg": 2.03, "N": -2.25, "O": -1.92, "Si": 3.16}}, "notes_on_the_results": {"caution": ["In this cell, as last relaxed in r²SCAN+rVV10 by our DFT code, boron has only two neighbours within 2 Å at 1 of 7 sites. The learned potential's fast quench often leaves such atoms, which a real glass needn't have. In r²SCAN+rVV10, cells with them typically have a harmonic mode at 1,800 to 2,100 cm⁻¹, which cells without them lack."]}, "run_times": ["r²SCAN+rVV10 relaxation, perturbation theory with a field and Allen–Feldman sums in our DFT code (101 atoms): 421 s on 16 vCPUs (AMD EPYC)."]}